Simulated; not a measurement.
{"property": "capture of carriers at a defect's level", "host": "4H-SiC", "formula": "SiC", "space_group": "P6_3mc", "defect": "N on a site of C next to S on a site of C", "symbol": "N_C–S_C", "level": "(+2/+1)", "lies_on": "the hexagonal site of C and the quasi-cubic site of C", "series": ["Capture at the levels of N_C–S_C in 4H-SiC", "Capture at the (+2/+1) level of N_C in 4H-SiC, alone and with a neighbouring defect", "Capture at the (+2/+1) level of S_C in 4H-SiC, alone and with a neighbouring defect"], "method": "Every value is calculated by DFT, and not measured, in our plane-wave PAW DFT code. Each is under its method's name: the screened hybrid HSE06; DD-r²SCAN, which is r²SCAN with a share of 1/ε∞ = 0.151 of unscreened exact exchange; the middle-range hybrid HISS; or plain r²SCAN, whose gap is too narrow. The cell has 160 sites, on r²SCAN's lattice, with a shifted 2×2×2 k-mesh and smooth cutoffs centred on 480 eV (HSE06 and HISS) and 510 eV (DD-r²SCAN and r²SCAN). Each charge's start came from a search of many sites, shapes and spins in r²SCAN and HSE06, on an earlier build. HSE06 relaxed those starts. To find two states that a downhill path joins, one charge's structure is then given the other charge and relaxed. Each method relaxed both states at those spins, and followed each along the line through the minima, with closed shells kept unpolarised. Lower electronic states were searched for at both minima's structures, and not at the other points. The points take a looser SCF tolerance than the default, which moved a test's energy by under 0.2 meV. Where the carrier leaves its orbital on the defect, the difference of the two curves is extended as a straight line. Levels have Kumagai and Oba's correction (Phys. Rev. B 89, 195205), and count from that method's own band edges. The ions beyond the cell are added, as a second vibration that a point charge displaces, to the relaxation energies, Huang–Rhys factors, light, barriers and cross-sections. Cross-sections follow Alkauskas, Yan and Van de Walle (Phys. Rev. B 90, 075202), on each method's anharmonic curves. All take HSE06's electron–phonon coupling with the bands within 26 meV of the edge, uncorrected for the cell's charge, and a point charge's Sommerfeld factor at HSE06's harmonic mean mass. That analysis is by our own code. There is no spin–orbit coupling, dispersion term, vibrational entropy or narrowing of the gap by vibrations.", "lab_check": {"result": "This kind missed most of the marks that were set before it was compared with measurements. Only its levels passed. The figures are HSE06's, mostly for Si, Ge and GaN, and no gate oxide or silicon nitride was checked.", "levels": "Passed in HSE06 and DD-r²SCAN, and missed in the other two. 55 of 57 were found, and missed by 0.13 eV on average (10% of the gap), and by up to 0.67. DD-r²SCAN's missed by 0.13, HISS's by 0.18 and r²SCAN's by 0.28. Differences within a host missed by 0.14 eV, which is 90% of their mean size, though those over 0.2 eV had the right sign in 93% of pairs. The only three in oxides (Ga₂O₃ and ZnO) were all about 0.4 eV too shallow (34 to 71% of their depth). HSE06's gaps of GaN and AlN are 8% too narrow, and the other hybrids' 5 to 16% too wide. Oxides' gaps may be further off.", "relaxation_energies": "Missed. 20 were too large by 0.17 eV on average (53% of the measured mean), as an offset and not a factor, and the other hybrids' were larger still. In GaN about 0.07 eV of that comes from how the measured ones are defined. Changes within a host were good to 28%, and those over 0.1 eV had the right sign in 96% of pairs. Ten phonon energies were 37% too low, largely as they leave out the ions beyond the cell.", "light": "Missed. All 16 energies were too low, by 0.45 eV on average (17%; DD-r²SCAN's missed by 12% and HISS's by 11%) and by up to 1.3 in ZnO, though changes over 0.2 eV within a host all had the right sign. Ten widths in GaN were within 11% on average, but their order was unreliable.", "cross_sections": "Missed badly. 30 of 44 got a value. The 16 that release under three times their relaxation energy were off by a median factor of 10, and by up to 10⁵. The other 14 were off by a median factor of about 6,000, and by up to 10¹⁰ or more, nearly all too low, as were all 7 at attractive centres.", "barriers": "Missed. The cross-sections' own had a value for only 11, which missed by 0.02 eV on average, or as much as their size. Of the 16 classical barriers on the curves, 8 were under 0.1 eV, and the rest were 0.12 to 2.3 eV. So a high barrier or a small cross-section here doesn't show that the real capture is slow."}, "known_error": "A random sample, of 69 levels of 25 defects, was repeated in HSE06 in a cell about twice as large, at one k-point. In gaps over 2 eV the levels moved by 0.3% of the gap on average, the relaxation energies by 1.5% of their mean and the barriers by 5% of theirs. In narrower gaps those were 1.3%, 7% and 27%, the last mostly in a few cases. Cross-sections typically moved under twofold, but at worst by over 10⁵ (in Ge). By the later, fuller set of those repeats, about one in nine distances between the minima, and one in seven Huang–Rhys factors, moved by 10% or more. Searching 26 crossings in all coordinates changed their barriers by about 20% of their mean, and lowered 5 by over 0.1 eV. In a small cell, VASP's HSE06 repeated 172 sums of the two relaxation energies to 0.3% of their mean in the wider gaps, and to 0.5% in the narrower. In one more it ended in another electronic state, and was 55% higher. A barrier that rests on an extended curve is rough. Searching 61 defects again, with three times the random moves, found a lower state at 7 of their 183 stable charges (4%).", "definitions": "Q is the mass-weighted distance along the straight line from the higher charge's minimum (x = 0) to the lower's (x = 1). A charge's relaxation energy is its energy at the other's structure above its own minimum. Its phonon energy is from the cell's curvature along Q about that minimum, and its Huang–Rhys factor counts the phonons in its relaxation. A barrier on the curves is the least classical energy at which the two states meet, with the carrier at its band's edge. Tunnelling or a crossing off the line can make a real activation energy far lower, and a repulsive centre's field adds to it. Marcus's is (released − λ)²/4λ, for the mean relaxation energy λ, where the two are within twofold. A capture is inverted if it releases more than the final charge's relaxation energy. Light's energies are vertical ones, between the level and that band's edge. They're given where they lie in the gap and both charges keep the carrier on the defect, and don't show that it glows. A width is at half height, for a Gaussian. It takes one vibration along the line for all those in the cell, and so is narrower than they would give wherever soft and stiff ones both take part. A cross-section is for direct capture by many phonons alone, into one final structure, and is the coefficient over √(3kT/m), with the density-of-states mass. It leaves out capture through excited or hydrogen-like states, other vibrations, Auger capture and light, so a real one can be far larger. The carrier is taken to be in its band, though many oxides trap holes by themselves. A host's atom between the sites, with an empty site beside it, has sometimes just swung aside by about 1 Å, with its bonds whole. A small v is a vacancy.", "notes_with_values_in_HSE06_unless_they_name_another_method": ["Some of these results are doubtful; see the notes after them."], "band_gap_eV": {"HSE06": 3.14, "DD-r²SCAN": 3.5, "HISS": 3.68, "r²SCAN": 2.61}, "level_above_valence_band_eV": {"HSE06": 2.04, "DD-r²SCAN": 2.24, "HISS": 2.42, "r²SCAN": 1.68}, "distance_between_the_minima_u½Å": {"HSE06": 1.54, "DD-r²SCAN": 1.49, "HISS": 1.69, "r²SCAN": 1.44}, "longest_move_of_an_atom_Å": {"HSE06": 0.19, "DD-r²SCAN": 0.18, "HISS": 0.19, "r²SCAN": 0.18}, "part_of_each_relaxation_energy_from_ions_beyond_the_cell_eV": 0.09, "states": [{"charge": 2, "net_spin_μB": 1, "structure_in_HSE06": "One S lies on a 4-fold site of C, with 4 Si at 2.17 to 2.32 Å. One N lies on a 4-fold site of C, with 4 Si at 1.85 to 1.94 Å. Those two atoms are 3.04 Å apart.", "relaxation_energy_eV": {"HSE06": 0.83, "DD-r²SCAN": 0.86, "HISS": 1.0, "r²SCAN": 0.77}, "phonon_energy_meV": {"HSE06": 48, "DD-r²SCAN": 52, "HISS": 50, "r²SCAN": 49}, "Huang_Rhys_factor": {"HSE06": 16.0, "DD-r²SCAN": 16.0, "HISS": 19.0, "r²SCAN": 15.0}}, {"charge": 1, "net_spin_μB": 0, "structure_in_HSE06": "One S lies on a 4-fold site of C, with 4 Si at 2.16 to 2.49 Å. One N lies on a 4-fold site of C, with 4 Si at 1.81 to 2.05 Å. Those two atoms are 2.98 Å apart. Of the host's other atoms, these have drawn together: Si–Si from 3.08 to 2.38 Å, Si–Si from 3.08 to 2.57 Å and Si–Si from 3.08 to 2.58 Å.", "relaxation_energy_eV": {"HSE06": 0.56, "DD-r²SCAN": 0.6, "HISS": 0.7, "r²SCAN": 0.49}, "phonon_energy_meV": {"HSE06": 51, "DD-r²SCAN": 54, "HISS": 52, "r²SCAN": 51}, "Huang_Rhys_factor": {"HSE06": 9.9, "DD-r²SCAN": 10.0, "HISS": 12.0, "r²SCAN": 8.7}}], "electron_capture": {"reaction": "N_C–S_C(+2) + e⁻ → N_C–S_C(+1)", "centre": "attractive", "energy_released_eV": {"HSE06": 1.1, "DD-r²SCAN": 1.26, "HISS": 1.27, "r²SCAN": 0.93}, "barrier_rests_on_an_extended_curve_in": "HSE06 and r²SCAN", "barrier_on_the_curves_eV": {"HSE06": "0.1 to 0.2, by where the extension begins", "DD-r²SCAN": "not found, as the level stops moving", "HISS": "not found, as the level stops moving"}, "Marcus's_barrier_eV": {"HSE06": 0.06, "DD-r²SCAN": 0.1, "HISS": 0.05, "r²SCAN": 0.04}, "emitted_light_eV": {"HSE06": 0.54, "DD-r²SCAN": 0.66, "HISS": 0.57, "r²SCAN": 0.44}, "its_width_at_0_K_eV": {"HSE06": 0.33, "DD-r²SCAN": 0.35, "HISS": 0.36, "r²SCAN": 0.32}, "absorbed_light_that_frees_the_carrier_eV": {"HSE06": 1.92, "DD-r²SCAN": 2.13, "HISS": 2.26, "r²SCAN": 1.7}, "doubts_on_the_cross_section": "An attractive centre often captures much faster through its hydrogen-like states.", "direct_multiphonon_cross_section_at_300_K_cm²": {"r²SCAN": 4.5e-14}, "in_HSE06": {"coupling_eV_per_u½Å": 0.1, "coupling_taken_at": "N_C–S_C(+1)", "Sommerfeld_factor_at_300_K": 19.0}}, "hole_capture": {"reaction": "N_C–S_C(+1) + h⁺ → N_C–S_C(+2)", "centre": "repulsive", "energy_released_eV": {"HSE06": 2.04, "DD-r²SCAN": 2.24, "HISS": 2.42, "r²SCAN": 1.68}, "Marcus's_barrier_eV": {"HSE06": 0.66, "DD-r²SCAN": 0.78, "HISS": 0.72, "r²SCAN": 0.44}, "emitted_light_eV": {"HSE06": 1.22, "DD-r²SCAN": 1.38, "HISS": 1.42, "r²SCAN": 0.91}, "its_width_at_0_K_eV": {"HSE06": 0.54, "DD-r²SCAN": 0.56, "HISS": 0.58, "r²SCAN": 0.53}, "absorbed_light_that_frees_the_carrier_eV": {"HSE06": 2.6, "DD-r²SCAN": 2.84, "HISS": 3.11, "r²SCAN": 2.17}, "direct_multiphonon_cross_section_at_300_K_cm²": {"HSE06": 4.1e-22, "DD-r²SCAN": 6.6e-23, "HISS": 7.7e-23, "r²SCAN": 1.1e-20}, "its_range_among_the_hybrids_in_decades": 0.8, "in_HSE06": {"coupling_eV_per_u½Å": 0.01, "coupling_taken_at": "N_C–S_C(+2)", "Sommerfeld_factor_at_300_K": 0.0028, "coefficient_at_300_K_cm³_per_s": 3.7e-15, "cross_section_cm²": {"150 K": 2.9e-23, "450 K": 2.6e-21}, "its_activation_energy_near_300_K_eV": 0.11}}, "agreement_between_methods": {"the_level_lies": {"in the gap's upper half": "HSE06, DD-r²SCAN, HISS and r²SCAN"}, "the_electron's_capture_is": {"inverted": "HSE06, DD-r²SCAN, HISS and r²SCAN"}, "the_hole's_capture_is": {"inverted": "HSE06, DD-r²SCAN, HISS and r²SCAN"}, "range_of_λ_among_the_hybrids_as_percent_of_its_mean": 20}, "atoms_in_HSE06": {"orbital_that_takes_the_carrier": "By Löwdin's projections at x = 0.5 and one k-point, which can make like atoms differ, it has 29% on Si1 (mostly p), 8% on Si4 (mostly p) and 7% on N1 (mostly p), and 11% on the half of the atoms that is furthest from the defect.", "bonds_and_near_distances_that_change_most_Å_from_+2_to_+1": ["Si4–Si1 2.669 → 2.385", "Si1–S1 2.322 → 2.487", "Si1–Si8 2.691 → 2.572", "Si4–N1 1.936 → 2.055", "Si1–Si9 2.700 → 2.583", "Si4–C1 1.895 → 1.985"], "columns": "atom | place at x = 0, in Å from the defect's middle | move to x = 1, in Å | moments at x = 0 and 1, in μB | Bader charges likewise", "nearest_atoms": ["S1 | 0.00 -0.84 -1.27 | 0.00 0.01 0.00 | 0.02 0.00 | -1.59 -1.56", "N1 | 0.00 0.84 1.27 | 0.00 -0.14 0.03 | 0.06 0.00 | -2.42 -2.37", "Si1 | 0.00 1.36 -0.50 | 0.00 0.15 0.11 | 0.24 0.00 | 2.49 1.89", "Si2 | -1.56 -0.04 1.86 | 0.01 -0.03 0.00 | 0.02 0.00 | 2.90 2.92", "Si3 | 1.56 -0.04 1.86 | -0.02 -0.02 0.00 | 0.02 0.00 | 2.90 2.92", "Si4 | 0.00 2.70 1.80 | 0.00 0.03 -0.15 | 0.09 0.00 | 2.82 2.66", "Si5 | 1.76 -1.93 -0.60 | -0.02 0.00 -0.01 | 0.01 0.00 | 2.85 2.85", "Si6 | -1.76 -1.93 -0.61 | 0.02 0.00 -0.01 | 0.01 0.00 | 2.85 2.85", "Si7 | 0.00 -0.90 -3.47 | 0.00 -0.01 0.03 | 0.00 0.00 | 2.84 2.84", "C1 | 0.00 2.63 3.70 | 0.00 0.00 -0.06 | 0.01 0.00 | -2.84 -2.81", "C2 | 1.56 3.54 1.21 | 0.05 0.06 0.01 | 0.03 0.00 | -2.87 -2.88", "C3 | -1.56 3.54 1.21 | -0.05 0.05 0.01 | 0.03 0.00 | -2.87 -2.88", "Si8 | -1.54 3.56 -0.68 | 0.01 -0.01 0.02 | 0.06 0.00 | 2.86 2.85", "Si9 | 1.55 3.56 -0.68 | 0.00 0.00 0.02 | 0.05 0.00 | 2.86 2.85"]}, "curves_in_HSE06": {"columns": "x | Q in u½Å | the cell's energy in eV above its own minimum, of N_C–S_C(+2) | of N_C–S_C(+1). Brackets mark a point that the curve leaves out, as one charge's electrons are changing their state there or before it, and a dash one that wasn't obtained.", "points": ["-2.16 | -3.33 | 2.637 | –", "-1.79 | -2.75 | 1.647 | –", "-1.03 | -1.58 | 0.528 | (1.238)", "-0.45 | -0.69 | 0.121 | (0.788)", "0.00 | 0.00 | 0.000 | 0.471", "0.25 | 0.38 | 0.042 | 0.301", "0.50 | 0.77 | 0.175 | 0.151", "0.75 | 1.15 | 0.405 | 0.042", "1.00 | 1.54 | 0.740 | 0.000", "1.47 | 2.26 | 1.672 | 0.193", "1.80 | 2.77 | 2.606 | 0.635", "2.15 | 3.30 | 3.806 | 1.432", "2.49 | 3.82 | (5.219) | 2.636"]}, "host_crystal": {"primitive_cell_Å": ["3.0779 0.0000 0.0000", "-1.5390 2.6655 0.0000", "0.0000 0.0000 10.0772"], "supercell_matrix": [[0, 4, 0], [2, -1, -1], [-5, -2, 0]], "nearest_image_Å": 12.3, "means_over_directions_in_r²SCAN": {"optical_permittivity": 6.64, "static_permittivity": 10.0, "mean_longitudinal_optical_phonon_meV": 121}, "masses_of_one_band_and_valley_in_HSE06": {"electron": {"density_of_states": 0.35, "harmonic_mean": 0.34}, "hole": {"density_of_states": 1.6, "harmonic_mean": 0.68}}}, "notes_on_the_results": {"notes_with_values_in_HSE06_unless_they_name_another_method": ["This N_C–S_C(+2) lies 0.02 eV above the lowest that was found at that charge, which lies on the hexagonal site of C and the hexagonal site of C. The level between the two charges' lowest states, which needs a change of site, is at 2.06 eV from the valence band's edge.", "In the search for starts this pair at +2 lay above its separated parts at every Fermi level, so there it isn't bound, and would last only while they can't move.", "In DD-r²SCAN and HISS the level stops moving along the line before it reaches the conduction band. An excited state, which an extended curve may follow, or other motions could still take it there, so this doesn't show that electrons are captured slowly."]}, "run_times": ["HSE06 relaxation and search for lower electronic states in our DFT code, 3 runs (160 atoms): 24 to 52 s each on one H100.", "HSE06 in our DFT code: both charges' relaxations, the points of both curves, and the searches for lower electronic states (160 atoms): 202 s on one H100.", "HSE06 relaxation of the perfect supercell, and band edges in the primitive cell, in our DFT code (160 atoms): 14 s on one H200.", "HSE06 electron–phonon couplings with the band edges in our DFT code (160 atoms): 139 s on one H100.", "DD-r²SCAN in our DFT code: both charges' relaxations, the points of both curves, and the searches for lower electronic states (160 atoms): 261 s on one H100.", "DD-r²SCAN relaxation of the perfect supercell, and band edges in the primitive cell, in our DFT code (160 atoms): 15 s on one H200.", "HISS in our DFT code: both charges' relaxations, the points of both curves, and the searches for lower electronic states (160 atoms): 349 s on one H100.", "HISS relaxation of the perfect supercell, and band edges in the primitive cell, in our DFT code (160 atoms): 38 s on one H200.", "r²SCAN in our DFT code: both charges' relaxations, the points of both curves, and the searches for lower electronic states (160 atoms): 1,014 s on 32 vCPUs (Intel Xeon 6975P-C).", "r²SCAN relaxation of the perfect supercell, and band edges in the primitive cell, in our DFT code (160 atoms): 17 s on 32 vCPUs (AMD EPYC)."]}